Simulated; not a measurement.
{"formula": "YNiGe2", "space_group": "Cmcm", "property": "relaxed structure and formation energy", "method": {"name": "r²SCAN", "program": "dft", "known_error": "On alloys and other crystals with few anions or none in our tests, it missed measured formation enthalpies by 0.05 eV per atom and volumes by 1.5% on average."}, "notes": ["A learned potential took the relaxation's first steps, and DFT finished it. No distortion of lower symmetry was looked for, except any that an order of spins or orbitals brings, so the crystal may be unstable against one.", "The hull is built from a list of measured and predicted phases of these elements, in the same method. Most of those were relaxed by a learned potential and then loosely by DFT, which in a few left the potential's cell as it was.", "In our tests the cohesive energies of 22 transition metals missed by 0.4 eV per atom on average, and a compound carries its elements' errors in proportion.", "The states at the Fermi level are averaged over about 0.1 eV.", "A label such as Ge1 counts that element's sites, in the structure's order.", "The formation energy is relative to hcp Y (ferromagnetic in r²SCAN, unlike the real metal; the moments lower it by about 40 meV per atom), ferromagnetic fcc Ni and diamond Ge."], "values": {"formation_energy_eV_per_atom": -0.745, "energy_above_hull_meV_per_atom": 0, "cohesive_energy_eV_per_atom": 4.88, "band_gap_eV": 0.0, "states_at_fermi_level_per_eV_per_atom": 0.4, "unenhanced_sommerfeld_coefficient_mJ_per_K2_per_mol_of_atoms": 0.93, "density_g_per_cm3": 6.91, "volume_Å3_per_atom": 17.59, "magnetic_order": "none", "dimensions_of_bonding": 3, "is_polar": false, "nearest_neighbours_Å": {"Ni–Ge": 2.28, "Y–Ge": 3.11}, "neighbours": {"Y": "10 Ge at 3.11 to 3.23 Å and 4 Ni at 3.14 Å", "Ni": "5 Ge (1 at 2.28 and 4 at 2.37 Å) and 4 Y at 3.14 Å", "Ge1": "1 Ni at 2.28 Å, 2 Ge at 2.49 Å and 6 Y (4 at 3.11 and 2 at 3.23 Å)", "Ge2": "4 Ni at 2.37 Å, 4 Ge at 2.91 Å and 4 Y (2 at 3.12 and 2 at 3.15 Å)"}, "shortest_distances_of_other_pairs_Å": {"Ni–Ni": 3.74}, "lowest_mixture_of_other_formulas": [{"formula": "Y4Ni3Ge8", "space_group": "Pmm2", "share_of_atoms": 0.75, "formation_energy_eV_per_atom": -0.734, "structure_is_by_analogy": true}, {"formula": "YNi2Ge2", "space_group": "I4/mmm", "share_of_atoms": 0.25, "formation_energy_eV_per_atom": -0.717, "structure_is_from": "the Materials Project"}], "energy_above_that_mixture_meV_per_atom": -16}, "structure": {"cell": {"a": 4.099, "b": 16.641, "c": 4.125}, "sites": [["Y", "4c", 0, 0.1078, 0.25], ["Ni", "4c", 0, 0.3208, 0.25], ["Ge", "4c", 0, 0.458, 0.25], ["Ge", "4c", 0, 0.7493, 0.25]], "relaxed_in": "r²SCAN", "before_relaxation": {"source": "a calculated one from the Materials Project", "space_group": "Cmcm", "cell": {"a": 4.1, "b": 16.703, "c": 4.106}, "sites": [["Y", "4c", 0, 0.1082, 0.25], ["Ni", "4c", 0, 0.321, 0.25], ["Ge", "4c", 0, 0.4577, 0.25], ["Ge", "4c", 0, 0.7494, 0.25]]}}, "notes_on_the_results": {"notes": ["Another structure of this formula, one built by analogy in space group Immm, lies 15 meV per atom above the crystal.", "The relaxed crystal is itself among the listed phases, one from the Materials Project, and the Materials Project or the COD lists a sample in its space group.", "No lower state came from starting with parallel or opposed spins."]}, "run_times": {"relaxation_and_ground_state": ["r²SCAN single point, 8 runs (8 atoms): from 8 s (280 k-points, light settings) to 71 s (280 k-points, spin-polarised, light settings) on 4 vCPUs, summing to 4.2 min.", "r²SCAN single point, 4 runs (16 atoms, spin-polarised, light settings): from 14 s (140 k-points) to 44 s (144 k-points) on 16 vCPUs, summing to 1.7 min.", "r²SCAN relaxation (8 atoms, 270 k-points, 5 steps): 23 s on 16 vCPUs (Intel Xeon).", "r²SCAN single point with band energies (8 atoms, 320 k-points, bands at 281 k-points): 14 s on 16 vCPUs (Intel Xeon).", "Together these used 54 vCPU-minutes."]}}